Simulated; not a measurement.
{"formula": "Ni4PdAl5", "space_group": "P4/mmm", "property": "Bader charges", "method": {"name": "r²SCAN, with Bader's analysis of the density", "program": "our DFT code", "known_error": "In our tests on over 100 crystals, our DFT code's and VASP's mean charges of an element differed by 0.01 e in the median, and by about 0.3 e at most, in perchlorates, where our DFT code's match a calculation with all the electrons."}, "notes": ["Sites are numbered by element in the order of the structure's list, and are given only where an element's atoms differ by 0.05 e or more.", "A Bader charge is not an oxidation state: in a salt it's usually smaller, and in an alloy it also counts how the atoms share the space.", "Our own script averages the atoms' charges, and gives any maximum of the density on a bond between two like atoms of a non-metal or metalloid to those atoms.", "Electrons between the atoms, as in an electride, count as an atom's unless the density has a maximum there."], "structure": {"cell": {"a": 2.887, "c": 14.679}, "sites": [["Ni", "2g", 0, 0, 0.2102], ["Ni", "2g", 0, 0, 0.4039], ["Pd", "1a", 0, 0, 0], ["Al", "1d", 0.5, 0.5, 0.5], ["Al", "2h", 0.5, 0.5, 0.1136], ["Al", "2h", 0.5, 0.5, 0.3067]], "relaxed_in": "r²SCAN", "starting_structure": "a calculated one from the Alexandria database"}, "values": {"mean_charges_e": {"Ni": -1.88, "Pd": -1.7, "Al": 1.85}, "charges_of_unlike_sites_e": {"Ni1": -1.92, "Ni2": -1.85}, "mean_basin_volumes_Å3": {"Ni": 17.9, "Pd": 20.7, "Al": 6.0}}, "ground_state": {"method": "r²SCAN", "program": "our DFT code", "energy_above_hull_meV_per_atom": 13, "magnetic_order": "none"}, "run_times": {"this_property": ["Our DFT code, r²SCAN single point with Bader charges (10 atoms, 864 k-points): 32 s on 4 vCPUs (AMD EPYC)."]}}